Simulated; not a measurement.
{"series": "Cu(CH3C(O)CHC(CH2)O)*, on the clean faces of conductors", "what_changes": "the face", "about": "These values are gathered from the members' own records, and the series may have further members that aren't given here. A pair of members is compared in the methods that have both. The methods disagree on it if two put it in opposite orders, each by more than any stated margin, and it's otherwise too close to tell if one is within that margin. Signs are counted likewise. A percentage is null where the mean size is within the margin. Agreement between methods doesn't show that they're right.", "quantities": [{"quantity": "the energy of Cu(solid) + 5 CH4(g) + 2 H2O(g) → Cu(CH3C(O)CHC(CH2)O)* + 9 H2(g), in eV", "methods_and_checks": ["Plane-wave PAW DFT. rev-vdW-DF2 made the structures and vibrations, from starts that learned potentials proposed, and r²SCAN+rVV10, optB88-vdW and RPBE are single points on those structures. optB88-vdW is close kin to rev-vdW-DF2, so their agreement shows little, and RPBE has no dispersion, so it binds large fragments too weakly. A star marks what is adsorbed. Each fragment is alone in its cell on a clean face, where a film that grows is crowded and rough. Energies are electronic, with no zero-point energy unless they say so. Against 9 binding energies of H, O and small molecules on Ru, Rh and Ir, derived from measurements, the mean absolute error was 0.33 eV (29% of the mean size) in rev-vdW-DF2, 0.49 (43%) in r²SCAN+rVV10, 0.33 (29%) in optB88-vdW and 0.29 (25%) in RPBE. In rev-vdW-DF2, all of them were too strong. RPBE's error is mostly that of NH₃ and two alkanes, which it binds too weakly or not at all. In rev-vdW-DF2, 7 differences between them of over 0.2 eV (0.61 on average) were 25% off, and 100% had the right sign. So rev-vdW-DF2 missed our pass mark (0.2 eV and 25%, with differences under 50% off and 85% right in sign). Trends between faces are barely tested. No measured case had a halogen, a precursor or a large ligand, or was on Mo or a compound. In all 26 whole reactions that were checked against tabulated enthalpies (of metal halides, carbonyls and RuO₄), all four methods put the way from the gaseous precursor to the film too far uphill, by a mean 1.6 to 1.9 eV a molecule (47% to 57% of the mean size). Their spread doesn't show this error, and how it's shared among the steps is unknown."], "members": [{"member": "Cu(111)", "rev-vdW-DF2": 6.06, "r²SCAN+rVV10": 6.4, "optB88-vdW": 5.81, "RPBE": 8.21}, {"member": "η₂-CuAl(001)", "rev-vdW-DF2": 3.37, "r²SCAN+rVV10": 3.94, "optB88-vdW": 3.02, "RPBE": 5.37}, {"member": "θ-CuAl₂(001)", "rev-vdW-DF2": 3.77, "r²SCAN+rVV10": 4.54, "optB88-vdW": 3.46, "RPBE": 5.56}, {"member": "θ-CuAl₂(101)", "note": "In DFT 1 of its 5 starts didn't stay whole, and the lowest of those became Cu* + CH3C(O)CHC(CH2)O*, so this minimum may be a high and short-lived one, whose energy is no guide to how strongly the face binds it.", "rev-vdW-DF2": 4.11, "r²SCAN+rVV10": 4.76, "optB88-vdW": 3.81, "RPBE": 6.05}], "agreement": {"margin": 0.05, "all methods but RPBE": {"on_each_member's_sign": {"agree": 4, "disagree": 0}, "on_each_pair's_order": {"agree": 6, "disagree": 0}}, "all methods": {"on_each_member's_sign": {"agree": 4, "disagree": 0}, "on_each_pair's_order": {"agree": 6, "disagree": 0}}, "r²SCAN+rVV10 against rev-vdW-DF2": {"on_each_member's_sign": {"agree": 4, "disagree": 0}, "on_each_pair's_order": {"agree": 6, "disagree": 0}, "mean_difference": 0.583, "mean_absolute_difference_as_percent_of_the_mean_size": 13.5, "mean_absolute_difference_in_changes_between_members_as_percent_of_their_mean_size": 16.3}, "optB88-vdW against rev-vdW-DF2": {"on_each_member's_sign": {"agree": 4, "disagree": 0}, "on_each_pair's_order": {"agree": 6, "disagree": 0}, "mean_difference": -0.303, "mean_absolute_difference_as_percent_of_the_mean_size": 7.0, "mean_absolute_difference_in_changes_between_members_as_percent_of_their_mean_size": 3.7}, "RPBE against rev-vdW-DF2": {"on_each_member's_sign": {"agree": 4, "disagree": 0}, "on_each_pair's_order": {"agree": 6, "disagree": 0}, "mean_difference": 1.97, "mean_absolute_difference_as_percent_of_the_mean_size": 45.5, "mean_absolute_difference_in_changes_between_members_as_percent_of_their_mean_size": 13.6}}}]}